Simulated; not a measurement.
{"formula": "W3Al2Si4", "space_group": "C2", "property": "relaxed structure and formation energy", "method": {"name": "r²SCAN", "program": "our DFT code", "known_error": "On alloys and other crystals with few anions or none in our tests, it missed measured formation enthalpies by 0.05 eV per atom and volumes by 1.5% on average. Its competing phases and elements may have used any of our builds. Put on one zero, their energies agreed within 0.13 meV per atom in nine of ten, but about one magnetic run in fifty ended in another state."}, "notes": ["A learned potential took the relaxation's first steps, and DFT finished it. No distortion of lower symmetry was looked for, except any that an order of spins or orbitals brings, so the crystal may be unstable against one.", "The values with spin–orbit coupling rest on a further run, with no atom moved. All the others leave it out. In our tests on six compounds, our DFT code and VASP differed by 0.01 eV per atom on average in the coupling's effect on the formation energy.", "The hull is built from a list of measured and predicted phases of these elements, in the same method. Most of those were relaxed by a learned potential and then loosely by DFT, which in a few left the potential's cell as it was.", "In our tests the cohesive energies of 22 transition metals missed by 0.4 eV per atom on average, and a compound carries its elements' errors in proportion.", "The states at the Fermi level are averaged over about 0.1 eV.", "A label such as W1 counts that element's sites, in the structure's order.", "The formation energy is relative to bcc W, fcc Al and diamond Si.", "Our list of phases has no other structure of this formula, so none was compared."], "values": {"formation_energy_eV_per_atom": -0.273, "energy_above_hull_meV_per_atom": 0, "cohesive_energy_eV_per_atom": 5.8, "band_gap_eV": 0.0, "states_at_fermi_level_per_eV_per_atom": 0.37, "unenhanced_sommerfeld_coefficient_mJ_per_K2_per_mol_of_atoms": 0.88, "density_g_per_cm3": 9.54, "volume_Å3_per_atom": 13.89, "magnetic_order": "none", "formation_energy_with_spin_orbit_eV_per_atom": -0.253, "band_gap_with_spin_orbit_eV": 0.0, "states_at_fermi_level_with_spin_orbit_per_eV_per_atom": 0.36, "dimensions_of_bonding": 3, "is_polar": true, "nearest_neighbours_Å": {"W–Si": 2.52, "Al–Si": 2.54, "Si–Si": 2.54}, "neighbours": {"W1": "8 Si at 2.57 to 2.80 Å, 2 Al at 2.62 Å and 4 W (2 at 3.15 and 2 at 3.18 Å)", "W2": "6 Si at 2.52 to 2.74 Å, 4 Al at 2.61 to 2.75 Å and 4 W at 3.15 to 3.30 Å", "Al": "5 Si at 2.54 to 2.76 Å and 5 W at 2.61 to 2.75 Å", "Si1": "5 W (2 at 2.55, 2 at 2.67 and 1 at 2.79 Å), 2 Al at 2.56 Å and 3 Si (1 at 2.56 and 2 at 2.79 Å)", "Si2": "5 W (2 at 2.52, 2 at 2.67 and 1 at 2.80 Å) and 5 Si (2 at 2.54, 1 at 2.56 and 2 at 2.79 Å)", "Si3": "1 Si at 2.54 Å, 4 Al at 2.54 to 2.76 Å and 5 W at 2.57 to 2.74 Å"}, "shortest_distances_of_other_pairs_Å": {"Al–Al": 3.1}, "lowest_mixture_of_other_formulas": [{"formula": "WAlSi", "space_group": "P3_212", "share_of_atoms": 0.667, "formation_energy_eV_per_atom": -0.251, "structure_is_by_analogy": true}, {"formula": "WSi2", "space_group": "I4/mmm", "share_of_atoms": 0.333, "formation_energy_eV_per_atom": -0.312, "structure_is_from": "the Materials Project"}], "energy_above_that_mixture_meV_per_atom": -1}, "structure": {"cell": {"a": 4.685, "b": 8.152, "c": 6.546, "beta": 90.17}, "sites": [["W", "2a", 0, 0, 0], ["W", "4c", 0.2484, 0.7459, 0.3233], ["Al", "4c", 0.2418, 0.4158, 0.3387], ["Si", "2a", 0, 0.3419, 0], ["Si", "2a", 0, 0.6563, 0], ["Si", "4c", 0.2449, 0.5817, 0.6674]], "relaxed_in": "r²SCAN", "before_relaxation": {"source": "a calculated one, made by putting other elements into a structure from the Materials Project or the Crystallography Open Database and relaxing it with the learned potential PET-OMat", "space_group": "C2", "cell": {"a": 4.705, "b": 8.181, "c": 6.605, "beta": 90.26}, "sites": [["W", "2a", 0, 0, 0], ["W", "4c", 0.2497, 0.7446, 0.3238], ["Al", "4c", 0.2444, 0.4144, 0.3383], ["Si", "2a", 0, 0.338, 0], ["Si", "2a", 0, 0.6571, 0], ["Si", "4c", 0.2473, 0.581, 0.6669]]}}, "notes_on_the_results": {"notes": ["The relaxed crystal is itself among the listed phases, one built by analogy with a form of Mo₃Al₂Si₄.", "No lower state came from starting with parallel or opposed spins."]}, "run_times": {"relaxation_and_ground_state": ["The learned potential PET-MAD, first guess at the structure, which DFT may not use (9 atoms): 10 s on 4 vCPUs (Intel Xeon).", "Our DFT code, r²SCAN single point, 8 runs (9 atoms): from 6 s (288 k-points, light settings) to 38 s (648 k-points) on 4 vCPUs, summing to 2.2 min.", "Our DFT code, r²SCAN single point, 4 runs (spin-polarised, light settings): from 9 s (18 atoms, 160 k-points) to 15 s (18 atoms, 144 k-points) on 16 vCPUs, summing to 50 s.", "Our DFT code, r²SCAN relaxation (9 atoms, 320 k-points, 6 steps): 47 s on 4 vCPUs (Intel Xeon Platinum 8488C).", "Our DFT code, r²SCAN single point with band energies (9 atoms, 360 k-points, bands at 438 k-points): 27 s on 4 vCPUs (AMD EPYC).", "Our DFT code, r²SCAN single point with density of states (9 atoms, 180 k-points, 1,440-point k-mesh for the density of states): 17 s on 4 vCPUs (Intel Xeon Platinum 8488C).", "Our DFT code, r²SCAN+SOC single point with density of states (9 atoms, 180 k-points, 1,440-point k-mesh for the density of states): 44 s on 16 vCPUs (Intel Xeon).", "Together these used 41 vCPU-minutes."]}}